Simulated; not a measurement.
{"formula": "Pt8In2As", "space_group": "P4/mmm", "property": "orbital make-up of the electronic states", "method": {"name": "r²SCAN, with Löwdin's projections of the states", "program": "our DFT code", "known_error": "In our tests on 61 crystals, our DFT code and VASP agreed within 0.05 eV on a centre and 1 point on a share nine times in ten, but another choice of orbitals often changes a share by 10 to 60% of itself, and typically moves a centre by 0.1 eV, or by 0.3 for an early metal's d and 0.7 for a metal's p."}, "notes": ["Our DFT code projects the states on free atoms' orbitals, made orthogonal by Löwdin's method, and our own script averages over energy, so counts and shares are approximate.", "A shell's centre is the mean energy of the middle 80% of its filled states, over all its element's atoms, and its marks are the means around their 10% and 90% points. Its count includes its share of the bonds, so a formally empty shell has one too.", "Energies are from the Fermi level, and states are counted down to −12 eV, or −17 for In 5s, In 5p, As 4s and As 4p. A shell may have gaps between its marks, so its centre is a mean and needn't be a level. Weight in a distant band can pull a mark far out, and the centre too.", "Densities of states are of both spins, and are converged to about 5%, except beside narrow peaks and in dips. Those at the Fermi level are averaged over about 0.1 eV, so beside a steep edge they take in its tail.", "The rest of the states lies in shells that aren't named, such as most elements' outer s, or in no orbital, as between the atoms. Most metals' empty p shells aren't projected on, so their neighbours' counts and shares take in part of that weight.", "These states are calculated without spin–orbit coupling, which would split In 5p and Pt 5d."], "structure": {"cell": {"a": 4.008, "c": 11.182}, "sites": [["Pt", "2e", 0, 0.5, 0.5], ["Pt", "2g", 0, 0, 0.3206], ["Pt", "4i", 0, 0.5, 0.1373], ["In", "2h", 0.5, 0.5, 0.3194], ["As", "1a", 0, 0, 0]], "relaxed_in": "r²SCAN", "starting_structure": "a calculated one from the Materials Project"}, "values": {"filled_shells": {"Pt 5d": {"electrons_per_atom": 9.0, "centre_eV": -3.15, "lower_mark_eV": -5.6, "upper_mark_eV": -1.0}, "In 5s": {"electrons_per_atom": 1.1, "centre_eV": -6.58, "lower_mark_eV": -9.0, "upper_mark_eV": -0.7}, "In 5p": {"electrons_per_atom": 2.1, "centre_eV": -4.66, "lower_mark_eV": -7.6, "upper_mark_eV": -1.6}, "As 4s": {"electrons_per_atom": 1.6, "centre_eV": -12.82, "lower_mark_eV": -13.7, "upper_mark_eV": -5.3}, "As 4p": {"electrons_per_atom": 3.5, "centre_eV": -5.62, "lower_mark_eV": -7.7, "upper_mark_eV": -1.3}}, "states_at_the_fermi_level_per_eV_per_atom": 0.49, "mean_states_per_eV_per_atom_in_ranges_from_the_fermi_level": {"−1.5 to 0 eV": 0.88, "−0.3 to 0 eV": 0.74, "0 to 0.3 eV": 0.26, "0 to 1.5 eV": 0.3}, "shares_at_the_fermi_level_percent": {"Pt 5d": 85, "In 5s": 4, "As 4p": 3, "In 5p": 3, "the rest": 5}, "states_at_the_fermi_level_per_eV_per_atom_of_its_element": {"Pt 5d": 0.58, "In 5s": 0.11, "In 5p": 0.073, "As 4s": 0.009, "As 4p": 0.17}}, "ground_state": {"method": "r²SCAN", "program": "our DFT code", "energy_above_hull_meV_per_atom": 0, "magnetic_order": "none"}, "notes_on_the_results": {"notes": ["Within 1.5 eV of the Fermi level the density of states, per eV and atom and averaged over about 0.1 eV, is highest (1.56) at the lower end of that range. Within 1.5 eV of the Fermi level it is lowest (0.11) at +0.45 eV."]}, "run_times": {"this_property": ["Our DFT code, r²SCAN single point with density of states (11 atoms, 324 k-points, 1,536-point k-mesh for the density of states): 15 s on 16 vCPUs (AMD EPYC)."]}}